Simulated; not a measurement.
{"film": "RhAl", "face": "RhAl(110)", "precursor": "[RhCl(CO)2]2", "co_reactants": ["Al(N(CH3)2)3", "H2"], "about": "A calculated cycle of thermal atomic layer deposition (ALD), in growth on one face of the film itself, so it says nothing of nucleation on another material. Its values are calculated, and use a measurement only where they say so. The precursor and the process may never have been tried, and volatility wasn't calculated. * marks an adsorbed species, (g) a gas and (s) a solid. Formulas show which atoms are joined, and no multiple bonds.", "caveat": "In rev-vdW-DF2's tests of this slab with Cl, CO and an adatom, a finer k-mesh than the energies' moved an energy of adsorption by up to 0.04 eV (2.3%), a wider cell (where the site was the same) by 0.009 eV (0.5%), and more held layers by 0.06 eV (3.7%), where the percentages are of those energies' mean size.", "series": ["Thermal ALD on RhAl(110) with Al(N(CH3)2)3 and then H2, in which the metal's precursor changes", "Thermal ALD on RhAl(110) from [RhCl(CO)2]2, in which the co-reactant changes", "Thermal ALD from [RhCl(CO)2]2 and Al(N(CH3)2)3 and then H2, in which the film or its face changes"], "conditions": "[RhCl(CO)2]2 at 10 Pa for 2 s, then Al(N(CH3)2)3 at 100 Pa for 10 s, then H2 at 100 Pa for 10 s, each followed by 5 s in vacuum. Single RhCl(CO)2 units are in equilibrium with larger molecules, which are taken to land as such units with no barrier. Single Al(N(CH3)2)3 units are in equilibrium with larger molecules, which are taken to land as such units with no barrier.", "method": {"slab": "The slab was cut from the crystal at rev-vdW-DF2's lattice (a = 2.990 Å), and is 6.4 Å thick, with its lowest 50% of atoms held and Al and Rh outermost. In rev-vdW-DF2 it had the lowest surface energy of 8 endings of 5 low-index faces that aren't polar, each in its smallest cell, at chemical potentials midway between those of the film's equilibria with its two neighbouring solids.", "dft": "Plane-wave PAW DFT in our DFT code. Each adsorbed fragment and each step was calculated alone on a slab about 11 to 14 Å wide. Learned potentials proposed poses and paths, and rev-vdW-DF2 gave the structures and the adsorbates' harmonic vibrations. r²SCAN+rVV10, optB88-vdW and RPBE are single points on those. optB88-vdW is close kin to rev-vdW-DF2, so their agreement shows little. RPBE has no dispersion, and can leave a molecule unbound on those structures, which acts as a false barrier to its landing, so its kinetics means little for bulky precursors.", "network": "The steps were listed by rule: the loss of each ligand, the scissions of small fragments, chosen transfers of H and of ligands, and the ways to volatile products. A step outside that list may be faster. A metal complex or silane that any of our cycles doses is taken only in the pose in which it lands, even where a step makes it on the face. Some have a form that is lower by 0.2 to about 2 eV, so such a step can be far too slow. A larger ligand breaks down only by the one or two routes that a rough search with the learned potential PET-MAD found easiest, and takes H in one order. That choice matters: for one Ru precursor, adding other cycles' carbon fragments cut the growth 7 to 600 times, and the precursor's own deposition thousands of times. The co-reactant by itself runs on all this cycle's steps, which depend on the precursor's ligands, so its own deposit, and whether growth counts as self-limited, can differ greatly between cycles on one face.", "rates": "Harmonic transition-state theory, on the adsorbates' own modes less a saddle's lowest, with those under 50 cm⁻¹ raised to that, and ideal gases with their full entropy. There's no tunnelling, and equivalent paths count once. Diffusion and a molecule's landing in its adsorbed state are assumed to have no barrier. An atom joins or leaves a solid, with no barrier, as a bare adatom. On a flat face a lone one usually lies well above the solid, so the last ligand may leave more easily at a real step or island. A metal atom can also do so with one of the face's O, as at a kink, and in a further run with one halogen. Either can give etching, which may or may not be real. Where DFT's layers of a compound film's own elements, or of Al or Zn, gather into islands, atoms also pass straight between those and the solids, which can speed etching as well as growth, though a step's values are a lone adatom's. Other atoms first have to leave theirs.", "simulation": "Our own mean-field rate equations, with 15 sites a nm² and nothing fitted to measurements, ran from the clean face for up to 100 cycles. Residues can go on building up for thousands, so even a growth that isn't marked as still changing may later fall, or stop. By-products never return, one with a metal, Si or B but no C or H leaves no faster than its vapour pressure in that functional allows (where it isn't also a reactant, and the calculated solids and 100 Pa of O2 can make it up; RPBE's is often many powers of ten above the others', and can give false etching), and the face keeps its structure. In a cycle, residues stay on top and block the face, and a solid that their chemical potentials favour is only noted. The precursor was also run by itself, on the steps that all its cycles on this face share, and once more with its metal's carbides, nitrides, oxides and phosphides free to grow and one atomic layer of the film within reach. Any carbon of its own can also become graphite, with no barrier, in a third such run, and in no other. In those three its own O, and its N except on a nitride, are crowded as its other fragments are. No other solid has a surface of its own, so the model can miss the growth of an oxide that ends a real window. The cycles ended sooner only where they repeated exactly, or were very slow to integrate. Any others are marked as still changing if their deposit varied by over 5% plus 0.005 atoms a nm² in the last 30, unless they swing. A swing's mean can depend on the time steps. The metal and each calculated compound of the film's two elements can grow, with no barrier to nucleation or to mixing, though a bare metal atom reaches a compound only through its pure solid, and one atomic layer of the earlier film can react in each cycle, or in the whole of a reactant's run by itself. Many windows rest on that depth. Bare foreign adatoms that are under 1e-20 a site name no solid, unless the face also holds islands of them, or bare carbon chains. A gas whose solids weren't calculated is assumed to have another halide's vapour pressure: RhCl3 takes RhI3's. In rev-vdW-DF2 at 300 °C, 37 pairs of one metal's like chlorides, bromides and iodides, of which at least one was under 100 Pa, differed by a mean 0.8 powers of ten (6% of the free energy of vaporisation), and Mo's and Rh's fluorides by up to 4.", "crowding": "A fragment's binding weakens as in DFT's layers of it, or of one with the same two or more atoms other than H, and steeply beyond the densest, which a small cell can make too sharp for a large ligand. Any other, and NH3, is raised by the layer's spreading pressure times its van der Waals footprint, and if it's volatile by at most its binding. Any attraction in DFT's layers is left out, unless single atoms gather into islands. A gas with a calculated vapour pressure counts as volatile above 1e-4 Pa, a sharp switch that can itself start or stop the growth. Only this cycle's own layers lend their curves, so another cycle on this face may crowd the same fragment differently. A molecule that may lie on top of the layer takes almost no room, so one that evaporates slowly can pile up past a layer. A metal complex's saddle is raised as its reactants are, and any other by the mean of its two sides. There are no hydrogen bonds between unlike species, so NH3 and H2O are hindered too much. In 5678 of our rev-vdW-DF2 calculations of a fragment or a saddle in a layer of another, made after this rule was chosen, the mean rise was 0.52 eV, and 0.80 eV by this rule, whose mean error was 0.50 eV (77% of the rises' mean size). 40% of those layers were of O, CO, Cl or F, and 75% on pure metals. A full layer can jam, since a step's products need their whole size in it, which can give a false lack of growth. Growth can be very sensitive to those sizes: making one residue 7% smaller cut one cycle's a hundredfold, and giving fragments that differ only in H their own sizes, in place of one, moved some onsets by over 200 K, in several functionals alike. The model also assumes that H crowds only H, that bare metal atoms crowd only each other, that a co-reactant's own O, N, halogen, Si, B, Al or Zn species crowd only each other (but for O beside a halide or oxide precursor), and that all the rest crowd each other. In DFT's layers those groups do crowd each other. The assumption stands in for a real layer's defects and for reactions on top of it, so the groups' amounts can add up to more than a real face holds. One further run has a single group. Where a layer was calculated in two cells, and its lone fragment binds more strongly in the wider one than in the narrower, that gain is left out, as is any smaller repulsion."}, "checks_against_measurements": ["This model missed our pass mark against published processes (70% of each outcome right, and temperatures within 50 K, better than guessing their median and 75% in order). So did an earlier version, whose cases guided its changes. It ran at its own doses, on flat faces, and is fitted to no case, but wasn't built blind to any. Growth counted, self-limited or not, at any temperature that the paper tried, unless one foreign solid stayed favoured. The figures are rev-vdW-DF2's. Its new cases are too few for a pass. Of 6 processes that grew the metal, it grew it in 3, but all of those are just old cases with one more dose. In 6 that grew an oxide or a nitride, it grew no metal, but nothing else either. For 7 precursors, its temperatures of decomposition were a mean 219 K from the published ones (42% of the absolute temperature; +162 K with its sign), or 120 K (23%; +40 K) if their carbon can become graphite, against 85 K for guessing their median. Many of the published ones are only upper bounds, and one is disputed. On the old cases, which are no test of the changes, it grew the metal in 19 of the 24 that did (RPBE in 4, and rev-vdW-DF2 in 2 if every adsorbate crowds every other), and wrongly in 3 of the 11 that didn't. It was off by 78 K (16%; +58 K) in 18 lowest reported temperatures of growth, against 47 K for guessing, and by 267 K (50%; +255 K) in 8 of decomposition, or 126 K (24%; +37 K) with graphite, against 86 K. Temperatures outside 50 to 650 °C count as those ends, and without graphite 9 of the 15 precursors didn't decompose below 650 °C. Most of the processes that grew the metal burn the ligands of Ru, Rh or Ir, and none confirms the model's growth from a chloride, or of a silicide or an aluminide.", "Against the tabulated enthalpies of 26 whole reactions of 12 precursors (halides, carbonyls and RuO₄), for each molecule of precursor, the mean absolute error was 1.57 eV (47% of the mean size) in rev-vdW-DF2, 1.59 (47%) in r²SCAN+rVV10, 1.94 (57%) in optB88-vdW and 1.76 (52%) in RPBE. Every one was too far uphill in every method, so the methods' spread doesn't show this error. VASP repeated three of them in all but RPBE, and was a further 0.05 to 0.36 eV uphill (2% to 13% of the error). In rev-vdW-DF2, 93 differences between them of over 0.3 eV (5.1 on average) were 15% off, and 95% had the right sign. So rev-vdW-DF2 missed our pass mark (0.5 eV and 15%). For 3 that burn two precursors' ligands, the mean absolute error was 5.53 eV (8.9% of the mean size) in rev-vdW-DF2, 4.46 (7.1%) in r²SCAN+rVV10, 5.67 (9.1%) in optB88-vdW and 4.88 (7.8%) in RPBE. So rev-vdW-DF2 missed our pass mark (the same).", "Against 15 barriers of small molecules on Ru, Rh, Ir and NiAl, derived from measurements (three are those of functionals that match molecular beams, one of them RPBE), the mean absolute error was 0.41 eV (46% of the mean size) in rev-vdW-DF2, 0.50 (55%) in r²SCAN+rVV10, 0.35 (39%) in optB88-vdW and 0.16 (18%) in RPBE. On average rev-vdW-DF2 put the 7 from the gas 0.56 eV (77%) too low, the 5 splittings on the surface 0.29 eV (31%) too low and the 3 recombinations 0.28 eV (22%) too high. In rev-vdW-DF2, 29 differences between them of over 0.2 eV (0.87 on average) were 58% off, and 86% had the right sign. So rev-vdW-DF2 missed our pass mark (0.2 eV and 25%, with differences under 50% off and 85% right in sign). RPBE met it. Trends between faces are barely tested. No measured case had a halogen, a precursor or a large ligand, or was on Mo or a silicide.", "Against 9 binding energies of H, O and small molecules on Ru, Rh and Ir, derived from measurements, the mean absolute error was 0.33 eV (29% of the mean size) in rev-vdW-DF2, 0.49 (43%) in r²SCAN+rVV10, 0.33 (29%) in optB88-vdW and 0.29 (25%) in RPBE. In rev-vdW-DF2, all of them were too strong. RPBE's error is mostly that of NH₃ and two alkanes, which it binds too weakly or not at all. In rev-vdW-DF2, 7 differences between them of over 0.2 eV (0.61 on average) were 25% off, and 100% had the right sign. So rev-vdW-DF2 missed our pass mark (0.2 eV and 25%, with differences under 50% off and 85% right in sign). Trends between faces are barely tested. No measured case had a halogen, a precursor or a large ligand, or was on Mo or a compound."], "this_network": {"fragments": 87, "steps": {"with a saddle": 141, "with no saddle on their lowest proposed path": 3, "with an estimated top": 3, "dropped, since a fragment of theirs falls apart by itself": 1}, "layers": 21}, "how_steps_are_given": "Each functional's list is the reaction energy and the barrier (electronic, in eV), and log10 of the rate constant per second at 200, 300 and 400 °C. All are for the bare face, and count from reactants that lie apart, so crowding changes them. A rate is the constant times each reactant's coverage, and a landing's is for one site at its dose's pressure. The bonds and the prefactor are rev-vdW-DF2's, and the prefactor goes with the electronic barrier at 300 °C. The lists of fastest steps rank only scissions, chosen transfers and desorption, and not additions or most other reverse steps, which may be faster.", "cycle": {"simulation": "rev-vdW-DF2's at 250 °C", "outcome": "self-limited growth", "its last cycle's balance for each Rh atom, to two figures, without traces but with side reactions, which an endless supply of gas can make huge": "0.18 [Al(N(CH3)2)3]2(g) + 1.1 Al(N(CH3)2)3(g) + 0.45 [RhCl(CO)2]2(g) + 0.092 RhCl(CO)2(g) → 0.99 RhAl(s) + 0.11 Al(N(CH3)2)2Cl(g) + 0.086 Al(N(CH3)2)Cl2(g) + 0.24 AlCl3(g) + 3.2 CH3NCH2(g) + 0.15 C2H4(g) + 0.15 C2H2(g) + 0.79 HCN(g) + 2 CO(g) + 2.7 H2(g) + 0.18 CH4(g)", "route": "One closed route along that cycle's net flows, for one unit of RhAl. Others run beside it, so its net reaction needn't be the balance. On balance this route takes up no H2.", "net": {"reaction": "4/3 Al(N(CH3)2)3(g) + 1/2 [RhCl(CO)2]2(g) → RhAl(s) + 1/3 AlCl3(g) + 4 CH3NCH2(g) + 2 CO(g) + 2 H2(g)", "electronic energy, and free energy at 200, 300 and 400 °C with each gas at 1 bar, in eV": {"rev-vdW-DF2": [4.32, -1.07, -2.02, -2.97], "r²SCAN+rVV10": [4.79, -0.59, -1.54, -2.49], "optB88-vdW": [4.47, -0.92, -1.87, -2.82], "RPBE": [3.28, -2.11, -3.06, -4.01]}, "agreement": "The functionals agree on the sign at 300 °C, where they differ by up to 1.52 eV, or 72% of its mean size.", "by_other_methods": {"about": "Enthalpy at 298 K, partly from measurement. The gases and the solid's free atoms are in each method, in Gaussians, with rev-vdW-DF2's vibrations. The atoms condense by their elements' measured enthalpies of sublimation (CRC Handbook, 2000), and a compound forms from its elements in rev-vdW-DF2. It has no spin–orbit coupling, whose lowering of a heavy atom would put deposition further downhill. No rate or simulation uses it. Against the tabulated enthalpies of 12 reductions of gaseous halides and oxides by H₂, the mean absolute error was 0.46 eV (20% of the mean size) in ωB97M-V, 0.55 (23%) in ωB97M(2) and 0.35 (15%) in CCSD(T). So ωB97M-V missed our pass mark (0.5 eV and 15%). On the 26 reactions by which the slabs' methods were checked, the mean absolute error was 0.72 eV (21% of the mean size) in ωB97M-V, 0.85 (25%) in ωB97M(2) and 0.32 (9.4%) in CCSD(T). On the 3 that burn ligands, the mean absolute error was 1.68 eV (2.7% of the mean size) in ωB97M-V, 1.68 (2.7%) in ωB97M(2) and 0.32 (2.1%) in CCSD(T) (on the 1 that gave a value). No scored case had Rh or Ir.", "enthalpy_at_25_°C_eV": {"ωB97M-V": 3.06, "ωB97M(2)": 3.6}}}, "doses": [{"dose": "[RhCl(CO)2]2", "sum": "1/2 [RhCl(CO)2]2(g) + 1/3 Al* → Rh(s) + 1/3 AlCl3(g) + 2 CO(g)", "steps": [{"step": "[RhCl(CO)2]2(g) → 2 RhCl(CO)2*", "times": "1/2", "rev-vdW-DF2": [-4.29, 0.0, 3.6, 3.6, 3.5], "r²SCAN+rVV10": [-4.77, 0.0, 3.6, 3.6, 3.5], "optB88-vdW": [-4.15, 0.0, 3.6, 3.6, 3.5], "RPBE": [-1.92, 0.0, 3.6, 3.5, 2.6]}, {"step": "RhCl(CO)2* → Rh(CO)2* + Cl*, with no saddle by assumption", "note": "Many starts of RhCl(CO)2* fell apart as they relaxed on the learned potential PET-MAD, so the simulation lets it split and rejoin with no saddle, beside any path that has one. DFT didn't test that.", "reaction_energy_eV": {"rev-vdW-DF2": -0.73, "r²SCAN+rVV10": -0.78, "optB88-vdW": -0.73, "RPBE": -0.74}}, {"step": "Rh(CO)2* → Rh(CO)* + CO*", "rev-vdW-DF2": [0.37, 0.65, 6.3, 7.5, 8.4], "r²SCAN+rVV10": [0.34, 0.61, 6.8, 8.0, 8.8], "optB88-vdW": [0.32, 0.63, 6.5, 7.7, 8.5], "RPBE": [0.16, 0.62, 6.7, 7.8, 8.6], "bonds_at_the_saddle": "Rh–C 2.63 Å", "log10_prefactor": 13.3}, {"step": "Rh(CO)* → Rh* + CO*", "rev-vdW-DF2": [0.17, 0.42, 8.1, 8.8, 9.4], "r²SCAN+rVV10": [0.16, 0.38, 8.6, 9.2, 9.7], "optB88-vdW": [0.18, 0.46, 7.7, 8.5, 9.1], "RPBE": [0.15, 0.56, 6.6, 7.6, 8.4], "bonds_at_the_saddle": "Rh–C 2.50 Å", "log10_prefactor": 12.6}, {"step": "CO* → CO(g)", "times": "2", "rev-vdW-DF2": [1.88, 1.88, -3.6, -0.3, 2.0], "r²SCAN+rVV10": [2.06, 2.06, -5.5, -1.9, 0.7], "optB88-vdW": [1.81, 1.81, -2.9, 0.3, 2.5], "RPBE": [1.52, 1.52, 0.2, 2.9, 4.7], "log10_prefactor": 16.3}, {"step": "Al* + Cl* → AlCl*", "times": "1/3", "rev-vdW-DF2": [-0.78, 0.17, 11.1, 11.4, 11.6], "r²SCAN+rVV10": [-0.82, 0.23, 10.4, 10.8, 11.1], "optB88-vdW": [-0.82, 0.14, 11.3, 11.6, 11.8], "RPBE": [-1.17, 0.11, 11.7, 11.9, 12.0], "bonds_at_the_saddle": "Al–Cl 2.81 Å", "log10_prefactor": 12.9}, {"step": "AlCl* + Cl* → AlCl2*", "times": "1/3", "rev-vdW-DF2": [0.09, 0.22, 10.5, 10.9, 11.2], "r²SCAN+rVV10": [0.19, 0.27, 9.9, 10.4, 10.8], "optB88-vdW": [0.02, 0.18, 10.9, 11.2, 11.4], "RPBE": [-0.03, 0.18, 10.9, 11.2, 11.5], "bonds_at_the_saddle": "Al–Cl 2.70 Å", "log10_prefactor": 12.8}, {"step": "AlCl2* + Cl* → AlCl3*, with no saddle by assumption", "times": "1/3", "note": "Many starts of AlCl3* fell apart as they relaxed on the learned potential PET-MAD, so the simulation lets it split and rejoin with no saddle, beside any path that has one. DFT didn't test that.", "reaction_energy_eV": {"rev-vdW-DF2": 0.16, "r²SCAN+rVV10": 0.18, "optB88-vdW": 0.12, "RPBE": 0.13}}, {"step": "AlCl3* → AlCl3(g)", "times": "1/3", "rev-vdW-DF2": [1.94, 1.94, -3.5, -0.1, 2.3], "r²SCAN+rVV10": [2.15, 2.15, -5.7, -1.9, 0.7], "optB88-vdW": [1.94, 1.94, -3.5, -0.1, 2.2], "RPBE": [0.94, 0.94, 7.1, 8.6, 9.7], "log10_prefactor": 16.9}, {"step": "Rh* → Rh(s)", "reaction_energy_eV": {"rev-vdW-DF2": -1.04, "r²SCAN+rVV10": -1.07, "optB88-vdW": -0.93, "RPBE": -0.76}}]}, {"dose": "Al(N(CH3)2)3", "sum": "Rh(s) + 4/3 Al(N(CH3)2)3(g) → RhAl(s) + 1/3 Al* + 4 CH3NCH2(g) + 2 H2(g)", "steps": [{"step": "Al(N(CH3)2)3(g) → Al(N(CH3)2)3*", "times": "4/3", "rev-vdW-DF2": [-2.69, 0.0, 1.7, 3.3, 4.4], "r²SCAN+rVV10": [-2.9, 0.0, 0.6, 2.4, 3.6], "optB88-vdW": [-2.85, 0.0, 1.0, 2.7, 3.9], "RPBE": [-0.83, 0.0, 4.8, 4.8, 4.7]}, {"step": "Al(N(CH3)2)3* → Al(N(CH3)2)2* + N(CH3)2*", "times": "4/3", "rev-vdW-DF2": [-0.05, 0.59, 7.1, 8.2, 8.9], "r²SCAN+rVV10": [-0.08, 0.61, 6.8, 8.0, 8.8], "optB88-vdW": [0.08, 0.61, 6.8, 7.9, 8.8], "RPBE": [0.06, 0.45, 8.5, 9.4, 10.0], "bonds_at_the_saddle": "Al–N 3.06 Å", "log10_prefactor": 13.3}, {"step": "Al(N(CH3)2)2* → Al(N(CH3)2)* + N(CH3)2*", "times": "4/3", "rev-vdW-DF2": [0.41, 0.77, 6.1, 7.5, 8.5], "r²SCAN+rVV10": [0.31, 0.7, 6.8, 8.1, 9.0], "optB88-vdW": [0.51, 0.82, 5.6, 7.0, 8.1], "RPBE": [0.2, 0.62, 7.7, 8.8, 9.6], "bonds_at_the_saddle": "Al–N 2.64 Å", "log10_prefactor": 14.3}, {"step": "Al(N(CH3)2)* → Al* + N(CH3)2*", "times": "4/3", "rev-vdW-DF2": [0.8, 1.16, -0.5, 1.6, 3.0], "r²SCAN+rVV10": [0.86, 1.26, -1.6, 0.7, 2.3], "optB88-vdW": [0.84, 1.18, -0.7, 1.4, 2.9], "RPBE": [1.44, 1.75, -6.8, -3.7, -1.4], "bonds_at_the_saddle": "Al–N 2.66 Å", "log10_prefactor": 11.7}, {"step": "N(CH3)2* → CH3NCH2* + H*", "times": "4", "rev-vdW-DF2": [-0.07, 0.59, 7.7, 8.6, 9.3], "r²SCAN+rVV10": [-0.07, 0.58, 7.8, 8.7, 9.3], "optB88-vdW": [0.02, 0.69, 6.6, 7.7, 8.5], "RPBE": [0.06, 0.69, 6.6, 7.7, 8.5], "bonds_at_the_saddle": "C–H 1.56 Å", "log10_prefactor": 13.8}, {"step": "CH3NCH2* → CH3NCH2(g)", "times": "4", "rev-vdW-DF2": [1.34, 1.34, 4.5, 6.8, 8.4], "r²SCAN+rVV10": [1.48, 1.48, 3.0, 5.6, 7.4], "optB88-vdW": [4.7, 7.0, 8.6], "RPBE": [0.33, 0.33, 13.0, 13.1, 13.1], "log10_prefactor": 18.5}, {"step": "Rh(s) + Al* → RhAl(s)", "reaction_energy_eV": {"rev-vdW-DF2": -1.54, "r²SCAN+rVV10": -1.76, "optB88-vdW": -1.51, "RPBE": -1.76}}, {"step": "2 H* → H2*", "times": "2", "rev-vdW-DF2": [0.47, 0.48, 7.8, 8.9, 9.7], "r²SCAN+rVV10": [0.49, 0.49, 7.6, 8.8, 9.6], "optB88-vdW": [0.45, 0.48, 8.0, 9.1, 9.9], "RPBE": [0.43, 0.45, 8.3, 9.3, 10.0], "bonds_at_the_saddle": "H–H 1.18 Å", "log10_prefactor": 13.2}, {"step": "H2* → H2(g)", "times": "2", "rev-vdW-DF2": [0.52, 0.52, 9.4, 10.3, 10.9], "r²SCAN+rVV10": [0.71, 0.71, 7.3, 8.5, 9.4], "optB88-vdW": [0.41, 0.41, 10.5, 11.2, 11.6], "RPBE": [0.3, 0.3, 11.7, 12.1, 12.5], "log10_prefactor": 14.8}]}]}, "competing_reactions": {"fastest_steps_of_each_reactant_and_ligand": {"RhCl(CO)2*": [{"step": "RhCl(CO)2* → Rh(CO)2* + Cl*, with no saddle by assumption", "values": "as above"}, {"step": "Al(N(CH3)2)2* + RhCl(CO)2* → Al(N(CH3)2)2Cl* + Rh(CO)2*", "rev-vdW-DF2": [-0.91, 0.07, 12.7, 12.8, 12.9], "r²SCAN+rVV10": [-0.91, 0.07, 12.7, 12.8, 12.9], "optB88-vdW": [-1.05, 0.0, 13.0, 13.1, 13.1], "RPBE": [-0.97, 0.0, 13.0, 13.1, 13.1], "bonds_at_the_saddle": "Rh–Cl 2.39 Å, Al–Cl 4.00 Å", "log10_prefactor": 13.4}, {"step": "RhCl(CO)2* → Rh(CO)2* + Cl*", "note": "Its lowest proposed path had no saddle. Any further barrier is the height of a pose on that path over the lowest one.", "rev-vdW-DF2": [-0.73, 0.14, 12.1, 12.4, 12.7], "r²SCAN+rVV10": [-0.78, 0.1, 12.5, 12.8, 13.0], "optB88-vdW": [-0.73, 0.14, 12.1, 12.4, 12.7], "RPBE": [-0.74, 0.09, 12.5, 12.8, 13.0], "log10_prefactor": 13.6}, {"step": "RhCl(CO)2* → RhCl(CO)2(g)", "rev-vdW-DF2": [3.34, 3.34, -16.7, -10.6, -6.4], "r²SCAN+rVV10": [3.7, 3.7, -20.5, -13.8, -9.1], "optB88-vdW": [3.29, 3.29, -16.1, -10.2, -6.0], "RPBE": [1.86, 1.86, -1.0, 2.3, 4.6], "log10_prefactor": 18.7}], "Al(N(CH3)2)3*": [{"step": "Al(N(CH3)2)3* → Al(N(CH3)2)2* + N(CH3)2*", "values": "as above"}, {"step": "Al(N(CH3)2)3* + RhCl(CO)2* → Al(N(CH3)2)3Cl* + Rh(CO)2*", "rev-vdW-DF2": [-0.52, 0.94, 3.3, 5.0, 6.3], "r²SCAN+rVV10": [-0.65, 1.03, 2.3, 4.3, 5.6], "optB88-vdW": [-0.53, 0.9, 3.7, 5.3, 6.5], "RPBE": [-0.11, 1.06, 2.0, 3.9, 5.4], "bonds_at_the_saddle": "Rh–Cl 2.96 Å, Al–Cl 3.03 Å", "log10_prefactor": 13.3}, {"step": "Al(N(CH3)2)3* → Al(N(CH3)2)3(g)", "rev-vdW-DF2": [2.69, 2.69, -9.0, -4.1, -0.7], "r²SCAN+rVV10": [2.9, 2.9, -11.2, -6.0, -2.3], "optB88-vdW": [2.85, 2.85, -10.7, -5.5, -1.9], "RPBE": [0.83, 0.83, 10.8, 12.2, 13.1], "log10_prefactor": 19.5}], "H2*": [{"step": "H2* → 2 H*", "rev-vdW-DF2": [-0.47, 0.01, 13.0, 13.1, 13.1], "r²SCAN+rVV10": [-0.49, 0.0, 13.0, 13.1, 13.1], "optB88-vdW": [-0.45, 0.03, 13.0, 13.1, 13.1], "RPBE": [-0.43, 0.02, 13.0, 13.1, 13.1], "bonds_at_the_saddle": "H–H 1.18 Å", "log10_prefactor": 13.2}, {"step": "H2* → H2(g)", "values": "as above"}, {"step": "H2* + Cl* → HCl* + H*", "rev-vdW-DF2": [1.04, -0.2, 2.1, 3.8], "r²SCAN+rVV10": [1.28, 1.51, -2.3, 0.4, 2.3], "optB88-vdW": [1.0, 1.3, 0.0, 2.3, 3.9], "RPBE": [0.75, 1.22, 0.8, 3.0, 4.5], "bonds_at_the_saddle": "H–H 1.25 Å, H–Cl 1.46 Å", "log10_prefactor": 13.7}], "CO*": [{"step": "CO* → CO(g)", "values": "as above"}, {"step": "CO* → C* + O*", "rev-vdW-DF2": [1.41, 2.69, -16.0, -11.1, -7.7], "r²SCAN+rVV10": [1.41, 2.88, -17.9, -12.7, -9.0], "optB88-vdW": [1.26, 2.67, -15.8, -10.9, -7.5], "RPBE": [1.98, 3.08, -20.1, -14.5, -10.6], "bonds_at_the_saddle": "C–O 1.78 Å", "log10_prefactor": 12.6}], "N(CH3)2*": [{"step": "N(CH3)2* → CH3NCH2* + H*", "values": "as above"}]}, "the_precursor_alone": {"about": "One dose and purge of the precursor on the clean face at 400 °C, in rev-vdW-DF2's simulation.", "gases_given_off_less_taken_up_per_nm2": {"CO(g)": 350, "RhCl(CO)2(g)": -160, "Cl2(g)": 72, "AlCl3(g)": 7.5, "[RhCl(CO)2]2(g)": -5.4}, "left_on_each_nm2": {"Cl*": 7.8, "Rh*": 0.53}, "doubt": "For its gases to leave at 400 °C, the model's crowding has to weaken their binding: Cl2's by at least 2.0 eV. On a real face they may stay, or react in another way.", "one_of_its_routes": "RhCl(CO)2(g) → Rh(s) + 1/2 Cl2(g) + 2 CO(g)", "steps": [{"step": "RhCl(CO)2(g) → RhCl(CO)2*", "rev-vdW-DF2": [-3.34, 0.0, -1.6, 0.5, 2.0], "r²SCAN+rVV10": [-3.7, 0.0, -2.8, -0.5, 1.1], "optB88-vdW": [-3.29, 0.0, -1.8, 0.4, 1.8], "RPBE": [-1.86, 0.0, 1.5, 3.0, 3.6]}, {"step": "RhCl(CO)2* → RhCl(CO)* + CO*", "rev-vdW-DF2": [-0.68, 0.19, 11.0, 11.3, 11.6], "r²SCAN+rVV10": [-0.71, 0.21, 10.8, 11.2, 11.4], "optB88-vdW": [-0.7, 0.18, 11.1, 11.5, 11.7], "RPBE": [-0.82, 0.19, 11.0, 11.3, 11.6], "bonds_at_the_saddle": "Rh–C 2.32 Å", "log10_prefactor": 13.0}, {"step": "RhCl(CO)* → RhCl* + CO*", "rev-vdW-DF2": [0.57, 0.88, 3.8, 5.4, 6.5], "r²SCAN+rVV10": [0.54, 0.84, 4.2, 5.7, 6.8], "optB88-vdW": [0.56, 0.89, 3.6, 5.3, 6.4], "RPBE": [0.47, 0.93, 3.2, 4.9, 6.2], "bonds_at_the_saddle": "Rh–C 2.59 Å", "log10_prefactor": 13.1}, {"step": "RhCl* → Rh* + Cl*", "rev-vdW-DF2": [-0.08, 0.11, 11.4, 11.6, 11.8], "r²SCAN+rVV10": [-0.1, 0.11, 11.5, 11.7, 11.8], "optB88-vdW": [-0.09, 0.1, 11.5, 11.7, 11.8], "RPBE": [-0.07, 0.12, 11.4, 11.6, 11.7], "bonds_at_the_saddle": "Rh–Cl 2.81 Å", "log10_prefactor": 12.6}, {"step": "CO* → CO(g)", "times": "2", "values": "as above"}, {"step": "2 Cl* → Cl2(g)", "times": "1/2", "note": "No minimum was found for Cl2*, whose pieces stand for it.", "rev-vdW-DF2": [4.26, 4.26, -29.3, -21.6, -16.1], "r²SCAN+rVV10": [4.77, 4.77, -34.7, -26.0, -19.9], "optB88-vdW": [4.27, 4.27, -29.4, -21.6, -16.2], "RPBE": [3.41, 3.41, -20.3, -14.1, -9.8], "log10_prefactor": 15.9}, {"step": "Rh* → Rh(s)", "values": "as above"}]}, "by_thermodynamics": {"about": "Each reactant's most favourable overall reaction by itself or with the film, whatever its rate, among the calculated solids and this network's gases, by rev-vdW-DF2's free energy at 300 °C.", "[RhCl(CO)2]2": {"reaction": "10/3 RhAl(s) + [RhCl(CO)2]2(g) → 4/3 Al2O3(s) + 2/3 AlCl3(s) + 16/3 Rh(s) + 4 C(s)", "electronic energy, and free energy at 200, 300 and 400 °C with each gas at 1 bar, in eV": {"rev-vdW-DF2": [-11.15, -9.18, -8.78, -8.38], "r²SCAN+rVV10": [-11.87, -9.9, -9.5, -9.11], "optB88-vdW": [-11.95, -9.98, -9.58, -9.19], "RPBE": [-6.23, -4.26, -3.86, -3.46]}, "agreement": "The functionals agree on the sign at 300 °C, where they differ by up to 5.72 eV, or 72% of its mean size."}, "Al(N(CH3)2)3": {"reaction": "4 RhAl(s) + [Al(N(CH3)2)3]2(g) → 6 AlN(s) + 4 Rh(s) + 3 C(s) + 9 CH4(g)", "electronic energy, and free energy at 200, 300 and 400 °C with each gas at 1 bar, in eV": {"rev-vdW-DF2": [-10.12, -15.53, -16.48, -17.41], "r²SCAN+rVV10": [-10.77, -16.17, -17.12, -18.06], "optB88-vdW": [-11.02, -16.42, -17.38, -18.31], "RPBE": [-9.38, -14.78, -15.74, -16.67]}, "agreement": "The functionals agree on the sign at 300 °C, where they differ by up to 1.64 eV, or 10% of its mean size."}, "H2": "none"}, "decomposition_in_the_gas": {"method": "Single points in Gaussian bases in our DFT code, on PBE0-D3(BJ) structures, for the single steps that a search with the learned potential OrbMol-v2 found likeliest. Saddles have transition-state theory's rates, and bonds that break without one a ceiling, from rejoining at every collision. The rates are for 10 Pa of the vapour in 100 Pa of N2, and are forward ones alone, so less is lost where the products rejoin. Surfaces, chains and routes of several steps aren't counted, and can be far faster. Against 5 measured rates of silanes' and aluminium alkyls' eliminations at high pressure, the rates were off by a mean factor of 18.1 in ωB97M-V, 19.8 in PBE0-D3(BJ) and 86.0 in r²SCAN-D4. As free-energy barriers, in ωB97M-V, 8 differences between them of over 0.2 eV (0.68 on average) were 29% off, and 100% had the right sign. So ωB97M-V missed our pass mark (tenfold, with differences under 50% off and 85% right in sign). No transition metal's rate was checked, nor the slowing at low pressure. These rates aren't in the simulation.", "[RhCl(CO)2]2": {"fastest_at_400_°C": "Rh2Cl2(CO)4 → Rh2Cl2(CO)3 + CO", "log10 of a ceiling on the calculated channels' forward rate per second at 200, 300 and 400 °C": {"ωB97M-V": [-3.2, 0.6, 3.3], "PBE0-D3(BJ)": [-6.4, -2.0, 1.1], "r²SCAN-D4": [-8.6, -3.8, -0.5], "ωB97M(2)": [-6.1, -1.8, 1.2]}, "notes_on_the_results": {"doubts": ["The splitting of Rh2Cl2(CO)4 isn't counted as decomposition. In ωB97M-V, under 0.1% of the formula units in 10 Pa are single RhCl(CO)2 at 100 °C, and 0.156% at 400 °C. The total lacks their reactions with each other, and the oligomers' own channels, but for a neutral ligand's loss."]}}, "Al(N(CH3)2)3": {"fastest_at_400_°C": "Al(N(CH3)2)3 → AlH(N(CH3)2)2 + CH3NCH2", "doubts": ["These are the rates of the route through single Al(N(CH3)2)3 alone, and neither the vapour's rate nor a ceiling on it: at 300 °C it's mostly oligomers, which may decompose far faster by themselves.", "Some of these results are doubtful; see the notes after them."], "log10 of the calculated channels' forward rate per second at 200, 300 and 400 °C": {"ωB97M-V": [-10.5, -5.0, -1.2], "PBE0-D3(BJ)": [-9.6, -4.3, -0.5], "r²SCAN-D4": [-8.3, -3.2, 0.4], "ωB97M(2)": [-10.5, -5.0, -1.2], "CCSD(T)": [-10.8, -5.3, -1.4]}, "notes_on_the_results": {"doubts": ["The splitting of Al2(N(CH3)2)6 isn't counted as decomposition. In ωB97M-V, under 0.1% of the formula units in 10 Pa are single Al(N(CH3)2)3 at 100 °C, and 16.8% at 400 °C. The total lacks their reactions with each other, and the oligomers' own channels."]}}, "H2": {"fastest_at_400_°C": "H2 → 2 H", "log10 of a ceiling on the calculated channels' forward rate per second at 200, 300 and 400 °C": {"ωB97M-V": [-39.8, -31.6, -25.8], "PBE0-D3(BJ)": [-38.0, -30.1, -24.5], "r²SCAN-D4": [-39.4, -31.3, -25.6], "ωB97M(2)": [-39.8, -31.6, -25.8], "CCSD(T)": [-40.2, -31.9, -26.1]}}}}, "simulated_growth": {"about": "Simulated every 25 °C. Growth is the metal's atoms a nm² in the last cycle, and counts from 0.15. It's unlimited, as in chemical vapour deposition, if it's over 30 or if a dose of the precursor by itself still deposits over a quarter as much after 200 to 1,900 s of it, on the shared steps, which lack any traps or routes that this cycle's add. That deposit may then still be changing, by tenfold or more. What one reactant deposits otherwise is named at about that share, and etching is a net loss of the metal. Such rates assume an endless supply of gas. Self-limited growth needn't be saturated, since the cycle may clear the residues that stop a reactant by itself. A window is where growth is self-limited, the metal's share of the deposit is within 9 at.% of the film's, the precursor doesn't go on depositing with its residues, and no foreign solid is named. One is named only if it's favoured at the end of every dose (in unlimited growth, of the precursor's), among the elements and the incomplete set of compounds, nearly all binary, that were calculated. The face also has to hold over one atom a nm² of each of its foreign elements, even if only in whole ligands, so a solid may be favoured within a window too. Of several, the one that gains most for each of its atoms is named, though another may be more stable. Where the cycles swing, and no solid passes that test in all of them, one that passes it in over half of them is named. All four functionals put every checked deposition from a halide, a carbonyl or RuO4 too far uphill, by about half of its enthalpy's mean size, so a lack of growth, or etching, may be false even where they agree.", "doubt": "Any metal from the precursor by itself grows at this compound face's rates, though it would soon cover the face, so such growth may be false. The precursor's carbon has no sink in the model's main runs, so any that stays shuts the face, and limits the growth by assumption. A lack of deposition by the precursor alone, or a window's upper end, is therefore no sign that it's stable. In the other limit, if its carbon can also become graphite with no barrier, which may be too easy, the precursor alone first goes on depositing at 250 °C in rev-vdW-DF2. Only bare C atoms and chains become graphite, so any other fragments can jam the face, and delay that by over 100 K. RhCl3 (which is assumed to be as volatile as RhI3) leaves as fast as its vapour pressure in the model allows at 475 to 575 °C in rev-vdW-DF2; 550 to 650 °C in r²SCAN+rVV10; 525 to 600 °C in optB88-vdW. That rate is an upper bound, and the pressure can be several powers of ten off, so any etching, onset or end of growth there is unsure. At 175 °C in rev-vdW-DF2; 200 °C in r²SCAN+rVV10; 150 to 200 °C in optB88-vdW the cycles don't settle, but swing, and their mean is given. Such swings need the model's uniform layer, and may not be real. In rev-vdW-DF2 at 325 to 400 °C a dose converts or removes nearly all of the main solid in the one layer within reach, so with a deeper reach it might go on.", "rev-vdW-DF2": {"outcomes": {"50 °C": "no growth of RhAl, with solid Al2O3 favoured", "75 to 100 °C": "self-limited growth, off the film's composition, with solid Al2O3 favoured", "125 °C": "no growth of RhAl, with solid AlN favoured", "150 °C": "self-limited growth, with solid AlN favoured", "175 to 225 °C": "self-limited growth, with solid C favoured", "250 °C": "self-limited growth", "275 to 300 °C": "unlimited growth", "325 to 425 °C": "unlimited growth; a dose converts or removes nearly all of the main solid within reach, so the amounts may depend on that assumed depth", "450 to 650 °C": "unlimited growth"}, "°C": [100, 150, 200, 250, 300, 350, 400], "Rh in a cycle": [1.9, 0.25, 11, 26, 49, 83, 210], "Al in a cycle": [0.71, 0.25, 11, 26, 50, 97, 290], "Rh from the precursor alone, with no sink for its carbon": [0, 0, 0.0068, 0.15, 1.6, 18, 150], "Rh from the precursor alone, if its residues can form solids, and its carbon graphite, with no barrier": [0, 0, 0.0068, 0.15, 1.6, 18, 150], "atoms from Al(N(CH3)2)3 alone, in one dose after a long exposure of the clean face": [0, 0, 0, 0.0083, 0.05, 0.55, 3.9], "where_the_layer_swings_from_cycle_to_cycle_so_that_the_last_ones'_mean_is_given": "175 °C", "C left in broken ligands by its first dose": [0, 0, 0, 0, 0, 0, 0], "at_50_°C_where_the_cycles_give_no_growth": {"left_on_each_nm2": {"Rh(CO)2*": 3.0, "Al(N(CH3)2)Cl*": 1.9, "H*": 0.94, "CH3NC*": 0.57}, "most_limiting_step": "The face is still slowly filling with C and O, of which the doses remove less than they bring."}}, "r²SCAN+rVV10": {"outcomes": {"50 to 75 °C": "no growth of RhAl, with solid Al2O3 favoured", "100 °C": "self-limited growth, off the film's composition, with solid Al2O3 favoured", "125 to 150 °C": "no growth of RhAl, with solid AlN favoured", "175 °C": "self-limited growth, with solid AlN favoured", "200 to 225 °C": "self-limited growth, with solid C favoured", "250 to 275 °C": "self-limited growth, with solid AlN favoured", "325 to 375 °C": "unlimited growth", "400 to 475 °C": "unlimited growth; a dose converts or removes nearly all of the main solid within reach, so the amounts may depend on that assumed depth", "500 to 650 °C": "unlimited growth"}, "°C": [100, 150, 200, 250, 300, 350, 400], "Rh in a cycle": [1.0, 0.058, 5.1, 14, 27, 35, 77], "Al in a cycle": [0.24, 0.058, 5.1, 14, 27, 37, 89], "Rh from the precursor alone, with no sink for its carbon": [0, 0.013, 0, 0.028, 0.18, 2.2, 21], "Rh from the precursor alone, if its residues can form solids, and its carbon graphite, with no barrier": [0, 0.013, 0, 0.028, 0.18, 2.2, 21], "atoms from Al(N(CH3)2)3 alone, in one dose after a long exposure of the clean face": [0, 0, 0, 0, 0.0086, 0.032, 0.31], "where_the_layer_swings_from_cycle_to_cycle_so_that_the_last_ones'_mean_is_given": "200 °C", "C left in broken ligands by its first dose": [0, 0, 0, 0, 0, 0, 0], "at_75_°C_where_the_cycles_give_no_growth": {"left_on_each_nm2": {"H*": 4.7, "Rh(CO)2*": 3.1, "Al(N(CH3)2)Cl*": 2.8, "CH3NC*": 0.29}, "most_limiting_step": "Rh(CO)* → Rh* + CO*, in the dose and purge of H2. Its barrier on the bare face is 0.38 eV. Made ten times faster both ways, it raises the growth a few cycles later from 0.13 to 0.37, the most of 8 tried that pile up no residue. Over the last 20 of 200 more cycles the mean growth is 0.38 with that haste, and 0.12 without. It makes a bare adatom, which real growth may not need."}}, "optB88-vdW": {"outcomes": {"50 °C": "no growth of RhAl, with solid Al2O3 favoured", "75 °C": "self-limited growth, off the film's composition, with solid Al2O3 favoured", "100 °C": "self-limited growth, off the film's composition", "150 °C": "self-limited growth, with solid AlN favoured", "175 to 250 °C": "self-limited growth, with solid C favoured", "275 °C": "unlimited growth", "300 to 400 °C": "unlimited growth; a dose converts or removes nearly all of the main solid within reach, so the amounts may depend on that assumed depth", "425 to 450 °C": "unlimited growth, off the film's composition; a dose converts or removes nearly all of the main solid within reach, so the amounts may depend on that assumed depth", "475 to 575 °C": "unlimited growth, off the film's composition", "600 to 650 °C": "unlimited growth"}, "°C": [100, 150, 200, 250, 300, 350, 400], "Rh in a cycle": [0.43, 3.0, 9.2, 26, 65, 76, 140], "Al in a cycle": [0.28, 2.6, 9.2, 27, 67, 87, 200], "Rh from the precursor alone, with no sink for its carbon": [0, 0, 0, 0.059, 0.81, 9.0, 70], "Rh from the precursor alone, if its residues can form solids, and its carbon graphite, with no barrier": [0, 0, 0, 0.059, 0.81, 9.0, 70], "atoms from Al(N(CH3)2)3 alone, in one dose after a long exposure of the clean face": [0, 0, 0, 0.023, 0.0091, 0.23, 1.6], "still_changing_in_the_last_cycle": "50 °C", "earlier_cycles_that_did_grow_where_the_last_doesn't,_if_ten_or_more": {"50 °C": 35}, "where_the_layer_swings_from_cycle_to_cycle_so_that_the_last_ones'_mean_is_given": "150 to 200 °C", "C left in broken ligands by its first dose": [0, 0, 0, 0, 0, 0, 0], "at_50_°C_where_the_cycles_give_no_growth": {"left_on_each_nm2": {"RhCl(CO)*": 2.8, "Al(N(CH3)2)2Cl*": 1.6, "CH3NC*": 0.82, "Al(N(CH3)2)3Cl*": 0.24}, "most_limiting_step": "Rh(CO)* → Rh* + CO*, in the dose and purge of Al(N(CH3)2)3. Its barrier on the bare face is 0.46 eV. Made ten times faster both ways, it raises the growth a few cycles later from 0.015 to 0.052, the most of 8 tried that pile up no residue. Over the last 20 of 200 more cycles the mean growth is 0.084 with that haste, and 0.015 without. It makes a bare adatom, which real growth may not need."}}, "RPBE": {"outcomes": {"50 to 75 °C": "self-limited growth, off the film's composition", "100 °C": "no growth of RhAl", "125 to 275 °C": "self-limited growth, off the film's composition", "300 to 350 °C": "unlimited growth, off the film's composition", "375 °C": "unlimited growth, off the film's composition; a dose converts or removes nearly all of the main solid within reach, so the amounts may depend on that assumed depth", "400 to 650 °C": "unlimited growth, off the film's composition"}, "°C": [100, 150, 200, 250, 300, 350, 400], "Rh in a cycle": [0.048, 2.5, 4.3, 8.1, 13, 38, 110], "Al in a cycle": [0, 0, 0, 0, 0, 11, 32], "Rh from the precursor alone, with no sink for its carbon": [0.018, 0, 0.045, 0.58, 5.1, 29, 100], "Rh from the precursor alone, if its residues can form solids, and its carbon graphite, with no barrier": [0.018, 0, 0.045, 0.58, 5.1, 29, 100], "still_changing_in_the_last_cycle": "75 to 100 °C", "earlier_cycles_that_did_grow_where_the_last_doesn't,_if_ten_or_more": {"100 °C": 33}, "where_the_layer_swings_from_cycle_to_cycle_so_that_the_last_ones'_mean_is_given": "50 °C", "C left in broken ligands by its first dose": [0, 0, 0, 0, 0, 0, 0]}, "rev-vdW-DF2, if every adsorbate crowds every other": {"50 °C": "no growth of RhAl, with solid AlCl3 favoured", "75 to 100 °C": "self-limited growth, off the film's composition, with solid Al2O3 favoured", "125 to 200 °C": "self-limited growth, with solid AlN favoured", "225 to 250 °C": "self-limited growth, with solid C favoured", "325 to 650 °C": "unlimited growth"}, "rev-vdW-DF2, if a metal atom can join or leave the film with one halogen, as at a kink": {"50 °C": "no growth of RhAl, with solid Al2O3 favoured", "75 to 100 °C": "self-limited growth, off the film's composition, with solid Al2O3 favoured", "125 °C": "no growth of RhAl, with solid AlN favoured", "150 °C": "self-limited growth, with solid AlN favoured", "175 to 225 °C": "self-limited growth, with solid C favoured", "275 to 300 °C": "unlimited growth", "325 to 425 °C": "unlimited growth; a dose converts or removes nearly all of the main solid within reach, so the amounts may depend on that assumed depth", "450 to 650 °C": "unlimited growth"}}, "one_simulated_cycle": {"about": "Cycle 8 of rev-vdW-DF2's simulation at 250 °C, on each nm². Only the largest amounts are given.", "doses": [{"dose": "[RhCl(CO)2]2", "gases_given_off_less_taken_up": {"CO(g)": 52, "[RhCl(CO)2]2(g)": -12, "AlCl3(g)": 5.8, "RhCl(CO)2(g)": -2.4, "H2(g)": 0.051, "HCN(g)": 0.017, "Al(N(CH3)2)Cl2(g)": 0.01}, "left_after_its_purge": {"Cl*": 5.2, "AlCl3*": 0.95, "Rh*": 0.16, "AlCl2*": 0.13}, "change_in_solids": {"Rh(s)": 24, "RhAl(s)": 2.2, "Rh2Al5(s)": -0.02}}, {"dose": "Al(N(CH3)2)3", "gases_given_off_less_taken_up": {"CH3NCH2(g)": 83, "H2(g)": 76, "Al(N(CH3)2)3(g)": -28, "HCN(g)": 16, "[Al(N(CH3)2)3]2(g)": -4.5, "C2H2(g)": 3.8, "Al(N(CH3)2)2Cl(g)": 2.8}, "left_after_its_purge": {"Al*": 4.7, "Al(N(CH3)2)*": 4.4, "C2*": 3.9}, "change_in_solids": {"RhAl(s)": 24, "Rh(s)": -24, "Rh2Al5(s)": 0.043}}, {"dose": "H2", "gases_given_off_less_taken_up": {"H2(g)": -6.0, "C2H4(g)": 3.9, "HCN(g)": 3.9, "CH4(g)": 3.9, "HN(CH3)2(g)": 0.41, "CH3NCH2(g)": 0.079}, "left_after_its_purge": {"Al*": 8.8, "AlH*": 0.1}, "change_in_solids": {"RhAl(s)": -0.13, "Rh2Al5(s)": 0.048}}]}, "simulated_window_up_to_400_°C": {"rev-vdW-DF2": "250 °C", "r²SCAN+rVV10": "300 °C", "optB88-vdW": "125 °C", "RPBE": "none", "agreement": "The functionals disagree on whether there is one.", "rev-vdW-DF2, if every adsorbate crowds every other": "275 to 300 °C", "rev-vdW-DF2, if a metal atom can join or leave the film with one halogen, as at a kink": "250 °C", "what the precursor's own deposition leaves of each window if its carbon can also become graphite with no barrier": {"rev-vdW-DF2": "250 °C", "r²SCAN+rVV10": "300 °C", "optB88-vdW": "125 °C"}, "solids_within_a_cycle": "At 250 °C rev-vdW-DF2 favours solid C after [RhCl(CO)2]2, by 1.90 eV an atom; and C after Al(N(CH3)2)3, by 1.45 eV an atom. The model keeps such atoms on top, for another dose to remove, so a real film may be less pure, or that solid.", "self-limited growth, without the window's other conditions": {"rev-vdW-DF2": "75 to 100 and 150 to 250 °C", "r²SCAN+rVV10": "100 and 175 to 300 °C", "optB88-vdW": "75 to 250 °C", "RPBE": "50 to 75 and 125 to 275 °C"}}}